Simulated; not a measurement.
{"formula": "LaI", "space_group": "P6_3/mmc", "property": "surface energy and work function", "of": {"face": "(1 0 -1 1)", "terminations": ["I, with La at 0.27 Å beneath it as cut", "La, with I at 1.34 Å beneath it as cut"]}, "method": {"name": "r²SCAN+rVV10 on a slab", "program": "dft", "known_error": "In our r²SCAN tests, work functions were 0.2 eV too low on average and up to 0.7 (37 faces of 16 crystals), and five elements' mean surface energies within 21% of measurement; compounds' are untested."}, "notes": ["The surface stress is rough: in our test on one face of a metal, it went from 0.8 to 1.9 N/m with the mesh and the thickness.", "The cut breaks 12.3 La–I (3.33 Å) and 9.8 La–La (3.94 Å) bonds per nm², for the two new faces together.", "The slab's two sides differ, so its energy and stress are their means, and any pair of numbers is in the order of the terminations.", "The slab is bare and stoichiometric. A learned potential (PET-OMat) chose its cut and starting positions, from which r²SCAN+rVV10 relaxed it, with its middle held. A reconstruction may have been missed, and no other thickness was tried.", "The values leave out spin–orbit coupling."], "structure": {"cell": {"a": 3.945, "c": 9.733}, "sites": [["La", "2a", 0, 0, 0], ["I", "2c", "1/3", "2/3", 0.25]], "relaxed_in": "r²SCAN+rVV10", "starting_structure": "a measured one from the Crystallography Open Database", "slab": {"atoms": 20, "thickness_A": 16.1, "surface_cell": {"a": 3.94, "b": 10.5, "gamma": 79.2}}}, "values": {"mean_surface_energy_J_per_m2": 0.69, "work_function_eV": [2.83, 2.77], "mean_tensile_surface_stress_averaged_over_directions_N_per_m": 0.4, "outer_atoms_move_out_from_slab_middle_A": [{"I": 0.11}, {"La": -0.23}]}, "ground_state": {"method": "r²SCAN+rVV10", "program": "dft", "energy_above_hull_meV_per_atom": 0, "magnetic_order": "none"}, "notes_on_the_results": {"notes": ["Another cut of this face gives 0.68 J/m²."]}, "run_times": {"this_property": ["The learned potential PET-OMat, first guess at the structure, which DFT may not use (4 atoms): 7 s on 4 vCPUs (Intel Xeon).", "The learned potential PET-OMat, screening and relaxations of candidate slabs, 3 runs (at most 112 atoms): from 18 s (1 face) to 67 s (13 faces) on 16 vCPUs, summing to 1.9 min.", "r²SCAN+rVV10 relaxation in a fixed cell, 4 runs (cell with vacuum): from 30 s (20 atoms, 40 k-points, 4 steps) to 2.2 min (40 atoms, 20 k-points, 5 steps) on 16 vCPUs (AMD EPYC), summing to 5.0 min.", "r²SCAN+rVV10 single point, 6 runs: from 18 s (8 atoms, 784 k-points) to 96 s (40 atoms, 42 k-points, cell with vacuum) on 16 vCPUs (AMD EPYC), summing to 5.2 min.", "r²SCAN+rVV10 single point, 2 runs (4 atoms): 83 s (1,596 k-points) and 2.3 min (1,764 k-points) on 4 vCPUs (AMD EPYC).", "Together these used 3.5 vCPU-hours.", "These runs were for 4 cuts of its faces together."]}}